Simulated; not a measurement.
{"formula": "YScS3", "space_group": "Pnma", "property": "spin–orbit splittings at the band edges", "method": {"name": "r²SCAN with spin–orbit coupling", "program": "dft", "known_error": "In our tests on 11 semiconductors with no atom heavier than tellurium, r²SCAN's split-off energies were typically 5% under the measured ones (in Carrier and Wei, arXiv:cond-mat/0403409), while its gaps are usually too narrow, and its spin splittings have had only one test against measurement (Sakano et al., arXiv:1205.3005)."}, "notes": ["The bands, and so the gap, were made self-consistent with spin–orbit coupling, with no atom moved.", "The crystal has an inversion, which with time reversal keeps every level twofold, so no band's spins are split."], "caution": "The crystal's structure or ground state is in some doubt; see the notes after the results.", "structure": {"cell": {"a": 7.918, "b": 3.726, "c": 13.944}, "sites": [["Y", "4c", 0.1337, 0.25, 0.2024], ["Sc", "4c", 0.3067, 0.25, 0.9616], ["S", "4c", 0.0102, 0.25, 0.3909], ["S", "4c", 0.157, 0.25, 0.795], ["S", "4c", 0.3437, 0.25, 0.5552]], "relaxed_in": "r²SCAN", "starting_structure": "a calculated one from the Alexandria database"}, "values": {"r²SCAN_gap_without_the_coupling_eV": 0.62, "r²SCAN_gap_with_the_coupling_eV": 0.62, "valence_top_at": "Γ", "conduction_bottom_at": "Γ", "valence_spin_splitting_meV": 0, "valence_spin_splitting_coefficient_α_eV_Å": 0, "conduction_spin_splitting_meV": 0, "conduction_spin_splitting_coefficient_α_eV_Å": 0}, "ground_state": {"method": "r²SCAN", "program": "dft", "energy_above_hull_meV_per_atom": 59, "magnetic_order": "none"}, "notes_on_the_results": {"notes": ["Without the coupling, neither edge is a threefold level that lies clear of the other bands, so no split-off energy is given.", "The remaining notes are on the crystal's structure and ground state.", "Another structure of this formula, one from our own calculations in space group Cmcm, lies 50 meV per atom below the crystal.", "At its size, the gap in r²SCAN is typically 20 to 40% too narrow, by our tests, and can be under half the real one."]}, "run_times": {"this_property": ["r²SCAN+SOC single point with band energies (20 atoms, 36 k-points, with a search for the band edges over many further k-points): 14 s on 16 vCPUs (AMD EPYC)."]}}